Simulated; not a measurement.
{"material": "amorphous Si₁O₀.₈N₀.₈ on InGaP₂", "family": "amorphous insulators on silicon, germanium and other cubic channels", "design": {"channel": "InGaP2", "host": "Si", "guest": null, "share": 0.1, "nitrogen": 0.5}, "what": "one periodic stack of amorphous Si₁O₀.₈N₀.₈ and InGaP₂(001), with two interfaces", "formula": "Ga24In24N54O55P40Si62", "method": "A stack is periodic, with two abrupt interfaces on InGaP₂(001), and has no native oxide, interlayer, hydrogen or fixed charge. Both of the channel's faces end in Ga and In. The insulator has just enough extra anions to take the electrons of the faces' cut bonds. The channel is an unstrained, ordered cell of eight atoms, and not a random alloy. The insulator was melted and quenched between the faces by the learned potential PET-MAD, with every mass set to 25 u, under restraints that keep the channel whole, its back bonds free of anions, the anions apart and the film unpolarised. Then r²SCAN relaxed it for up to about eight steps at one k-point, with the channel's inner planes held, and lined up the two sides by the potentials at their atoms. The insulator's edges are medians over 5 cells of the glass alone, which PET-MAD quenched and r²SCAN relaxed. They are from PBE0 with 1/ε∞ of exact exchange, in one snapshot of PET-MAD's zero-point and 300 K vibrations. The channel's edges are HSE06's at r²SCAN's lattice, with the valence edge raised as spin–orbit coupling raises r²SCAN's. The code is our DFT code, but for the channel's lattice and spin–orbit shift and the glass's ε∞, which are VASP's.", "check_against_measurements": {"summary": "This method failed its check, against internal photoemission from one group on 12 channels and photoemission from seven groups on silicon. Between channels, a change in the insulator's conduction edge over the channel's valence edge was 0.68 eV off (root mean square), where 0.5 was allowed and predicting no change gives 0.70. A change of insulator was 0.69 eV off for electrons, against 0.64, and 0.87 for holes, against 0.92. Without silica, both were about twice as far off as predicting no change. Against internal photoemission, the conduction edges of insulators other than silica lay 0.5 eV too low on silicon, on average, and 0.5 eV too high on germanium. Barriers for holes were 0.7 eV too high on average, and Al₂O₃'s and HfO₂'s on silicon 0.9 to 2.3 eV too high. Nine of the alloy channels weren't compared, SiGe among them. The channel's gap, which the barrier for electrons subtracts, is unchecked, as are the density, the permittivity and the bonds.", "properties": {}}, "caveats": ["The potential feels no long-range field, and it sets where the ions near the interface end up, and so the interface's dipole. Melting eight pairs again in r²SCAN moved their mean barriers by up to 0.7 eV, and the standard errors leave that out.", "A stack has a gap if r²SCAN gives it over 0.3 eV at its one k-point. The others are averaged in, and the mean is unsound if they are the majority.", "By our own rule, a cell is partly crystallised if its cations' strongest Bragg peak is over half a perfect crystal's. Glassy ones have 0.15 to 0.4 of it, and some lie between.", "The hybrid's gaps of these glasses can miss those of real films by about 2 eV either way. Silica's is 9.9 eV against a measured 8.9 (Afanas'ev and Stesmans, 2000)."], "this_stack": {"electron_barrier_ev": 3.326, "hole_barrier_ev": 1.361, "r2scan_gap_at_one_k_point_ev": 0.894}, "mean_of_all_stacks": {"electron_barrier_ev": 2.979, "hole_barrier_ev": 1.707, "percent_with_a_gap": 60.0}, "partly_crystallised": false, "strongest_bragg_peak_of_the_cations": 0.142, "mean_atom_of_the_channel_faces": {"bonds_to_insulator_anions": 1.875, "bonds_to_insulator_cations": 0.25, "bonds_along_the_face": 0.0, "share_with_under_four_bonds": 0.188}, "largest_force_left_ev_angstrom": 0.146, "quench_ps": 13.8, "structure_from_learned_potential": {"lattice_angstrom": [[11.355, 0.0, 0.0], [0.0, 11.355, 0.0], [0.0, 0.0, 32.297]], "sites_fractional": [["Ga", 0.9784, 0.9649, 0.434], ["In", 0.2827, 0.2875, 0.4478], ["Ga", 0.0185, 0.5112, 0.4271], ["In", 0.2489, 0.7534, 0.4404], ["Ga", 0.5284, 0.0029, 0.445], ["In", 0.7262, 0.2245, 0.443], ["Ga", 0.4869, 0.4858, 0.4303], ["In", 0.7521, 0.7375, 0.4337], ["P", 0.1271, 0.3638, 0.3947], ["P", 0.3881, 0.1242, 0.4037], ["P", 0.1171, 0.8681, 0.3926], ["P", 0.3915, 0.6368, 0.3954], ["P", 0.624, 0.3722, 0.3959], ["P", 0.8821, 0.1241, 0.3979], ["P", 0.6173, 0.8735, 0.395], ["P", 0.8913, 0.6277, 0.3888], ["Ga", 0.0, 0.2464, 0.3522], ["In", 0.2544, 0.0065, 0.3538], ["Ga", 0.0035, 0.753, 0.3479], ["In", 0.2532, 0.5028, 0.3514], ["Ga", 0.4975, 0.2454, 0.3533], ["In", 0.7506, 0.0011, 0.3513], ["Ga", 0.5036, 0.7554, 0.3502], ["In", 0.7517, 0.4991, 0.3496], ["P", 0.1144, 0.125, 0.3076], ["P", 0.3856, 0.375, 0.3076], ["P", 0.1144, 0.625, 0.3076], ["P", 0.3856, 0.875, 0.3076], ["P", 0.6144, 0.125, 0.3076], ["P", 0.8856, 0.375, 0.3076], ["P", 0.6144, 0.625, 0.3076], ["P", 0.8856, 0.875, 0.3076], ["Ga", 0.0, 0.0, 0.2637], ["In", 0.25, 0.25, 0.2637], ["Ga", 0.0, 0.5, 0.2637], ["In", 0.25, 0.75, 0.2637], ["Ga", 0.5, 0.0, 0.2637], ["In", 0.75, 0.25, 0.2637], ["Ga", 0.5, 0.5, 0.2637], ["In", 0.75, 0.75, 0.2637], ["P", 0.1144, 0.375, 0.2197], ["P", 0.3856, 0.125, 0.2197], ["P", 0.1144, 0.875, 0.2197], ["P", 0.3856, 0.625, 0.2197], ["P", 0.6144, 0.375, 0.2197], ["P", 0.8856, 0.125, 0.2197], ["P", 0.6144, 0.875, 0.2197], ["P", 0.8856, 0.625, 0.2197], ["Ga", 0.0, 0.25, 0.1758], ["In", 0.25, 0.0, 0.1758], ["Ga", 0.0, 0.75, 0.1758], ["In", 0.25, 0.5, 0.1758], ["Ga", 0.5, 0.25, 0.1758], ["In", 0.75, 0.0, 0.1758], ["Ga", 0.5, 0.75, 0.1758], ["In", 0.75, 0.5, 0.1758], ["P", 0.1144, 0.125, 0.1318], ["P", 0.3856, 0.375, 0.1318], ["P", 0.1144, 0.625, 0.1318], ["P", 0.3856, 0.875, 0.1318], ["P", 0.6144, 0.125, 0.1318], ["P", 0.8856, 0.375, 0.1318], ["P", 0.6144, 0.625, 0.1318], ["P", 0.8856, 0.875, 0.1318], ["Ga", 0.0053, 0.9951, 0.0877], ["In", 0.2457, 0.2556, 0.0861], ["Ga", 0.0084, 0.4979, 0.0851], ["In", 0.2349, 0.7653, 0.0846], ["Ga", 0.4964, 0.0028, 0.0884], ["In", 0.7514, 0.2483, 0.0896], ["Ga", 0.4961, 0.5056, 0.0919], ["In", 0.7524, 0.7496, 0.0862], ["P", 0.1225, 0.3758, 0.033], ["P", 0.4085, 0.1533, 0.0446], ["P", 0.1152, 0.8992, 0.0379], ["P", 0.3773, 0.6151, 0.0489], ["P", 0.6311, 0.4036, 0.0494], ["P", 0.8822, 0.1185, 0.0478], ["P", 0.6072, 0.8727, 0.0417], ["P", 0.9038, 0.634, 0.038], ["Ga", 0.9789, 0.2511, 0.9983], ["In", 0.2848, 0.0538, 0.9916], ["Ga", 0.0316, 0.7121, 0.9855], ["In", 0.2717, 0.5118, 0.9884], ["Ga", 0.5531, 0.2755, 0.0039], ["In", 0.7433, 0.0032, 0.0006], ["Ga", 0.4764, 0.7474, 0.0078], ["In", 0.7917, 0.4778, 0.0032], ["O", 0.2773, 0.8452, 0.4932], ["Si", 0.0605, 0.9473, 0.7309], ["N", 0.4009, 0.4131, 0.4702], ["N", 0.9637, 0.8779, 0.6968], ["N", 0.0368, 0.0953, 0.7347], ["N", 0.6402, 0.2592, 0.8327], ["O", 0.4506, 0.0426, 0.629], ["O", 0.7721, 0.1676, 0.9029], ["O", 0.5528, 0.4566, 0.6367], ["Si", 0.1678, 0.5426, 0.5035], ["Si", 0.8354, 0.8291, 0.509], ["N", 0.6094, 0.0072, 0.7945], ["O", 0.7321, 0.945, 0.9396], ["N", 0.5399, 0.4073, 0.7778], ["Si", 0.1359, 0.8859, 0.5878], ["Si", 0.3023, 0.6724, 0.5684], ["N", 0.9179, 0.6848, 0.785], ["N", 0.6664, 0.0685, 0.5705], ["Si", 0.0802, 0.0675, 0.5194], ["Si", 0.9397, 0.663, 0.8815], ["Si", 0.658, 0.1371, 0.6962], ["O", 0.4047, 0.85, 0.6739], ["Si", 0.0397, 0.3873, 0.7363], ["N", 0.6273, 0.5439, 0.831], ["N", 0.997, 0.7887, 0.8544], ["Si", 0.5201, 0.7269, 0.5917], ["Si", 0.4529, 0.9914, 0.9046], ["Si", 0.0832, 0.5867, 0.6886], ["N", 0.4172, 0.7489, 0.9533], ["N", 0.2985, 0.5783, 0.5267], ["Si", 0.3228, 0.7882, 0.8653], ["Si", 0.882, 0.0414, 0.8333], ["Si", 0.0617, 0.8195, 0.9011], ["O", 0.7825, 0.4993, 0.53], ["Si", 0.2676, 0.7757, 0.9541], ["Si", 0.6988, 0.0782, 0.5178], ["Si", 0.7857, 0.2828, 0.8188], ["Si", 0.5074, 0.9348, 0.6559], ["N", 0.6683, 0.2278, 0.6494], ["Si", 0.3063, 0.1883, 0.8102], ["O", 0.9148, 0.4583, 0.4658], ["O", 0.3807, 0.6612, 0.8749], ["N", 0.0743, 0.3394, 0.8949], ["Si", 0.1869, 0.251, 0.8941], ["Si", 0.9765, 0.4049, 0.8679], ["Si", 0.6707, 0.6547, 0.8636], ["O", 0.3464, 0.5359, 0.7654], ["Si", 0.5715, 0.124, 0.8317], ["O", 0.7744, 0.4841, 0.6459], ["N", 0.5933, 0.9933, 0.6935], ["O", 0.944, 0.305, 0.7118], ["O", 0.4145, 0.7756, 0.5538], ["O", 0.5899, 0.6563, 0.9054], ["O", 0.9548, 0.785, 0.5343], ["Si", 0.0934, 0.8341, 0.6691], ["O", 0.8354, 0.2308, 0.5941], ["Si", 0.9631, 0.8188, 0.8023], ["O", 0.782, 0.9647, 0.5076], ["Si", 0.4003, 0.6383, 0.7367], ["Si", 0.874, 0.5875, 0.7475], ["Si", 0.0231, 0.0789, 0.9175], ["O", 0.5496, 0.5467, 0.5103], ["Si", 0.1661, 0.1784, 0.7405], ["Si", 0.8871, 0.2222, 0.548], ["N", 0.1848, 0.9244, 0.6991], ["N", 0.7961, 0.7519, 0.6469], ["N", 0.5165, 0.3009, 0.9461], ["Si", 0.8052, 0.2161, 0.9491], ["O", 0.1621, 0.1878, 0.5199], ["O", 0.1468, 0.5968, 0.4564], ["Si", 0.3159, 0.3304, 0.5923], ["N", 0.3006, 0.7503, 0.7405], ["O", 0.1475, 0.6295, 0.7901], ["Si", 0.8841, 0.888, 0.6518], ["Si", 0.7783, 0.7173, 0.5954], ["O", 0.2658, 0.7999, 0.8213], ["O", 0.4209, 0.5867, 0.6894], ["N", 0.848, 0.3697, 0.852], ["Si", 0.3466, 0.0492, 0.5951], ["O", 0.3821, 0.0055, 0.5477], ["N", 0.9316, 0.5909, 0.6961], ["O", 0.1678, 0.3973, 0.4962], ["N", 0.7368, 0.7143, 0.4978], ["N", 0.6725, 0.7575, 0.8205], ["N", 0.1364, 0.4533, 0.7002], ["O", 0.6484, 0.3835, 0.705], ["N", 0.4144, 0.3775, 0.5588], ["Si", 0.3948, 0.4016, 0.7654], ["Si", 0.8566, 0.6051, 0.6503], ["N", 0.086, 0.8582, 0.7734], ["Si", 0.5688, 0.4003, 0.8313], ["Si", 0.6703, 0.4205, 0.7517], ["O", 0.3023, 0.3087, 0.9154], ["N", 0.9365, 0.1384, 0.955], ["Si", 0.2006, 0.7591, 0.78], ["N", 0.4366, 0.0599, 0.9494], ["Si", 0.5474, 0.1588, 0.939], ["Si", 0.6341, 0.6391, 0.7876], ["O", 0.0653, 0.0422, 0.4716], ["N", 0.9907, 0.7116, 0.9281], ["O", 0.9639, 0.1037, 0.5455], ["Si", 0.9129, 0.1703, 0.7244], ["O", 0.2457, 0.9097, 0.9614], ["N", 0.9709, 0.4828, 0.7673], ["Si", 0.4519, 0.6386, 0.9186], ["O", 0.8566, 0.1607, 0.807], ["N", 0.5727, 0.8544, 0.6146], ["Si", 0.9186, 0.4712, 0.5158], ["N", 0.6484, 0.6553, 0.5762], ["N", 0.0059, 0.5499, 0.855], ["N", 0.7863, 0.9963, 0.6311], ["N", 0.6155, 0.1106, 0.4753], ["N", 0.6692, 0.1627, 0.9738], ["Si", 0.7141, 0.9049, 0.8138], ["N", 0.7615, 0.9792, 0.857], ["O", 0.7804, 0.2037, 0.5142], ["N", 0.0371, 0.5639, 0.5292], ["N", 0.1431, 0.6955, 0.6656], ["O", 0.4331, 0.1387, 0.827], ["Si", 0.0194, 0.5809, 0.8037], ["N", 0.2617, 0.1145, 0.7697], ["O", 0.4758, 0.3976, 0.8694], ["O", 0.4115, 0.9575, 0.7437], ["N", 0.1624, 0.7355, 0.5743], ["O", 0.1178, 0.3003, 0.7635], ["O", 0.3327, 0.3295, 0.8016], ["O", 0.3662, 0.3573, 0.719], ["Si", 0.4201, 0.4684, 0.52], ["Si", 0.7172, 0.0326, 0.9016], ["Si", 0.2568, 0.3597, 0.6866], ["O", 0.7731, 0.8419, 0.5687], ["O", 0.2096, 0.7852, 0.9011], ["N", 0.0239, 0.8814, 0.6227], ["O", 0.1282, 0.9582, 0.5449], ["Si", 0.6654, 0.3874, 0.6561], ["Si", 0.7409, 0.14, 0.614], ["O", 0.7999, 0.6472, 0.8831], ["Si", 0.3909, 0.8892, 0.5184], ["N", 0.7923, 0.1121, 0.7127], ["N", 0.8548, 0.3444, 0.9691], ["Si", 0.0172, 0.6796, 0.5624], ["O", 0.1561, 0.1341, 0.9244], ["N", 0.3206, 0.4047, 0.6404], ["N", 0.4065, 0.6328, 0.6069], ["N", 0.9686, 0.3382, 0.5352], ["O", 0.2504, 0.9483, 0.6092], ["O", 0.0397, 0.9394, 0.9252], ["Si", 0.677, 0.6011, 0.5265], ["O", 0.2224, 0.1895, 0.8508], ["N", 0.4043, 0.5117, 0.9399], ["O", 0.1765, 0.3575, 0.5778], ["N", 0.9062, 0.6306, 0.5962], ["O", 0.894, 0.8434, 0.4597], ["Si", 0.4245, 0.5186, 0.6444], ["O", 0.3083, 0.1851, 0.596], ["O", 0.5242, 0.6789, 0.7582], ["O", 0.9824, 0.0743, 0.8676], ["O", 0.1982, 0.2293, 0.6923], ["Si", 0.5374, 0.0235, 0.7447], ["Si", 0.4239, 0.3815, 0.9164], ["Si", 0.6903, 0.9363, 0.5952], ["N", 0.1893, 0.6741, 0.9787], ["N", 0.726, 0.5657, 0.7522], ["Si", 0.1179, 0.3175, 0.5355], ["O", 0.4991, 0.8971, 0.4871], ["O", 0.5615, 0.166, 0.7346], ["N", 0.5721, 0.0806, 0.8891], ["Si", 0.323, 0.8795, 0.7145], ["N", 0.8644, 0.9285, 0.7954], ["N", 0.4136, 0.8968, 0.8724], ["O", 0.7696, 0.3374, 0.7717]]}, "structure_after_r2scan": {"lattice_angstrom": [[11.355, 0.0, 0.0], [0.0, 11.355, 0.0], [0.0, 0.0, 32.297]], "sites_fractional": [["Ga", 0.9744, 0.9647, 0.4355], ["In", 0.2783, 0.2868, 0.4488], ["Ga", 0.0155, 0.5097, 0.4286], ["In", 0.2447, 0.7518, 0.4422], ["Ga", 0.5254, 0.002, 0.4468], ["In", 0.7235, 0.2232, 0.4448], ["Ga", 0.4837, 0.4844, 0.4326], ["In", 0.7503, 0.7364, 0.4349], ["P", 0.1242, 0.3629, 0.3955], ["P", 0.3863, 0.1242, 0.4046], ["P", 0.1141, 0.8678, 0.394], ["P", 0.3906, 0.6376, 0.397], ["P", 0.6216, 0.3713, 0.3972], ["P", 0.88, 0.1246, 0.399], ["P", 0.615, 0.8726, 0.3962], ["P", 0.8902, 0.6273, 0.3896], ["Ga", 0.9988, 0.2457, 0.3523], ["In", 0.2533, 0.0053, 0.3545], ["Ga", 0.0029, 0.7526, 0.3483], ["In", 0.2527, 0.5023, 0.3525], ["Ga", 0.4966, 0.2449, 0.3538], ["In", 0.7495, 0.0004, 0.3521], ["Ga", 0.5029, 0.7544, 0.3505], ["In", 0.75, 0.4973, 0.3504], ["P", 0.1144, 0.125, 0.3076], ["P", 0.3856, 0.375, 0.3076], ["P", 0.1144, 0.625, 0.3076], ["P", 0.3856, 0.875, 0.3076], ["P", 0.6144, 0.125, 0.3076], ["P", 0.8856, 0.375, 0.3076], ["P", 0.6144, 0.625, 0.3076], ["P", 0.8856, 0.875, 0.3076], ["Ga", 0.0, 0.0, 0.2637], ["In", 0.25, 0.25, 0.2637], ["Ga", 0.0, 0.5, 0.2637], ["In", 0.25, 0.75, 0.2637], ["Ga", 0.5, 0.0, 0.2637], ["In", 0.75, 0.25, 0.2637], ["Ga", 0.5, 0.5, 0.2637], ["In", 0.75, 0.75, 0.2637], ["P", 0.1144, 0.375, 0.2197], ["P", 0.3856, 0.125, 0.2197], ["P", 0.1144, 0.875, 0.2197], ["P", 0.3856, 0.625, 0.2197], ["P", 0.6144, 0.375, 0.2197], ["P", 0.8856, 0.125, 0.2197], ["P", 0.6144, 0.875, 0.2197], ["P", 0.8856, 0.625, 0.2197], ["Ga", 0.0, 0.25, 0.1758], ["In", 0.25, 0.0, 0.1758], ["Ga", 0.0, 0.75, 0.1758], ["In", 0.25, 0.5, 0.1758], ["Ga", 0.5, 0.25, 0.1758], ["In", 0.75, 0.0, 0.1758], ["Ga", 0.5, 0.75, 0.1758], ["In", 0.75, 0.5, 0.1758], ["P", 0.1144, 0.125, 0.1318], ["P", 0.3856, 0.375, 0.1318], ["P", 0.1144, 0.625, 0.1318], ["P", 0.3856, 0.875, 0.1318], ["P", 0.6144, 0.125, 0.1318], ["P", 0.8856, 0.375, 0.1318], ["P", 0.6144, 0.625, 0.1318], ["P", 0.8856, 0.875, 0.1318], ["Ga", 0.9989, 0.9971, 0.0881], ["In", 0.2469, 0.2543, 0.0851], ["Ga", 0.0065, 0.4981, 0.0847], ["In", 0.23, 0.7694, 0.0832], ["Ga", 0.4934, 0.0044, 0.0871], ["In", 0.746, 0.2538, 0.0897], ["Ga", 0.4933, 0.5081, 0.0917], ["In", 0.7523, 0.7488, 0.086], ["P", 0.1203, 0.3755, 0.0336], ["P", 0.4011, 0.1492, 0.0413], ["P", 0.1014, 0.9002, 0.0373], ["P", 0.3722, 0.6176, 0.0498], ["P", 0.6229, 0.403, 0.0485], ["P", 0.8771, 0.1218, 0.0496], ["P", 0.6052, 0.8726, 0.0429], ["P", 0.8994, 0.6323, 0.0388], ["Ga", 0.9737, 0.2512, 0.0006], ["In", 0.2745, 0.0702, 0.982], ["Ga", 0.0314, 0.722, 0.9892], ["In", 0.2668, 0.512, 0.989], ["Ga", 0.549, 0.2704, 0.003], ["In", 0.7407, 0.0041, 0.0023], ["Ga", 0.4691, 0.7536, 0.0082], ["In", 0.7839, 0.4786, 0.0029], ["O", 0.2721, 0.8446, 0.4951], ["Si", 0.0571, 0.9441, 0.733], ["N", 0.3956, 0.411, 0.4717], ["N", 0.9606, 0.8756, 0.6987], ["N", 0.0334, 0.093, 0.7366], ["N", 0.6352, 0.2588, 0.8346], ["O", 0.4443, 0.0387, 0.631], ["O", 0.774, 0.1597, 0.9042], ["O", 0.5484, 0.4565, 0.6407], ["Si", 0.1639, 0.5411, 0.5048], ["Si", 0.8307, 0.8282, 0.5105], ["N", 0.6093, 0.0056, 0.7965], ["O", 0.731, 0.9408, 0.9422], ["N", 0.5395, 0.4072, 0.7787], ["Si", 0.1297, 0.884, 0.5892], ["Si", 0.2975, 0.6709, 0.5699], ["N", 0.9174, 0.683, 0.788], ["N", 0.6631, 0.0661, 0.5721], ["Si", 0.074, 0.0672, 0.5217], ["Si", 0.9388, 0.6654, 0.8841], ["Si", 0.6532, 0.1367, 0.698], ["O", 0.402, 0.8463, 0.6766], ["Si", 0.0398, 0.3849, 0.7386], ["N", 0.6278, 0.5415, 0.8321], ["N", 0.9983, 0.7901, 0.8574], ["Si", 0.5156, 0.7251, 0.5932], ["Si", 0.4516, 0.9948, 0.8991], ["Si", 0.0813, 0.5829, 0.6894], ["N", 0.4183, 0.7412, 0.9536], ["N", 0.2942, 0.5765, 0.5283], ["Si", 0.3237, 0.7865, 0.868], ["Si", 0.8809, 0.0368, 0.836], ["Si", 0.0629, 0.8212, 0.9041], ["O", 0.7785, 0.4991, 0.5311], ["Si", 0.2727, 0.7754, 0.9584], ["Si", 0.6941, 0.0772, 0.5194], ["Si", 0.7827, 0.2821, 0.8224], ["Si", 0.5029, 0.9317, 0.6578], ["N", 0.662, 0.2254, 0.6511], ["Si", 0.3048, 0.1825, 0.8119], ["O", 0.9107, 0.4566, 0.467], ["O", 0.3672, 0.6542, 0.8776], ["N", 0.0689, 0.3322, 0.8964], ["Si", 0.1855, 0.2496, 0.8952], ["Si", 0.9719, 0.4037, 0.8704], ["Si", 0.6704, 0.6523, 0.8644], ["O", 0.3425, 0.5303, 0.7675], ["Si", 0.5706, 0.123, 0.832], ["O", 0.77, 0.483, 0.6474], ["N", 0.5886, 0.9919, 0.6953], ["O", 0.9431, 0.3039, 0.714], ["O", 0.4095, 0.7747, 0.5554], ["O", 0.5855, 0.6491, 0.9052], ["O", 0.9497, 0.7832, 0.5357], ["Si", 0.0904, 0.8314, 0.671], ["O", 0.8288, 0.2304, 0.5962], ["Si", 0.963, 0.8178, 0.8045], ["O", 0.7776, 0.9638, 0.5092], ["Si", 0.3957, 0.6344, 0.7391], ["Si", 0.875, 0.5863, 0.7496], ["Si", 0.0211, 0.0765, 0.9203], ["O", 0.5456, 0.5444, 0.5109], ["Si", 0.1642, 0.1748, 0.7423], ["Si", 0.882, 0.2221, 0.5502], ["N", 0.1818, 0.9202, 0.7017], ["N", 0.7921, 0.7497, 0.649], ["N", 0.5194, 0.3013, 0.9446], ["Si", 0.8027, 0.2124, 0.9501], ["O", 0.1578, 0.1862, 0.522], ["O", 0.1443, 0.5947, 0.4577], ["Si", 0.3122, 0.3288, 0.5936], ["N", 0.2985, 0.748, 0.7443], ["O", 0.1478, 0.6294, 0.7951], ["Si", 0.88, 0.8857, 0.6537], ["Si", 0.7732, 0.7149, 0.5971], ["O", 0.2561, 0.804, 0.8261], ["O", 0.4142, 0.585, 0.6915], ["N", 0.8413, 0.3675, 0.8572], ["Si", 0.341, 0.0476, 0.5969], ["O", 0.3773, 0.0038, 0.5496], ["N", 0.9305, 0.5885, 0.6976], ["O", 0.1626, 0.3957, 0.4976], ["N", 0.7318, 0.714, 0.4993], ["N", 0.6718, 0.7544, 0.8214], ["N", 0.1355, 0.4507, 0.7023], ["O", 0.6543, 0.3769, 0.7073], ["N", 0.4112, 0.3768, 0.5605], ["Si", 0.3948, 0.3974, 0.7664], ["Si", 0.8526, 0.6033, 0.6522], ["N", 0.0848, 0.8572, 0.7758], ["Si", 0.5659, 0.4003, 0.8322], ["Si", 0.672, 0.4192, 0.7536], ["O", 0.2995, 0.3058, 0.9177], ["N", 0.9346, 0.1357, 0.9576], ["Si", 0.1988, 0.7591, 0.7835], ["N", 0.4233, 0.0694, 0.9419], ["Si", 0.545, 0.1587, 0.9363], ["Si", 0.6333, 0.6363, 0.7885], ["O", 0.0553, 0.0445, 0.4739], ["N", 0.9909, 0.7139, 0.9308], ["O", 0.9604, 0.1045, 0.549], ["Si", 0.9112, 0.1681, 0.7242], ["O", 0.281, 0.894, 0.9837], ["N", 0.9726, 0.4819, 0.7696], ["Si", 0.4484, 0.6321, 0.9192], ["O", 0.853, 0.159, 0.8126], ["N", 0.5691, 0.8516, 0.6165], ["Si", 0.9145, 0.4703, 0.5169], ["N", 0.6433, 0.6535, 0.5774], ["N", 0.0031, 0.5486, 0.8582], ["N", 0.7815, 0.9944, 0.633], ["N", 0.6113, 0.1104, 0.477], ["N", 0.6633, 0.1589, 0.9738], ["Si", 0.7142, 0.9018, 0.8154], ["N", 0.765, 0.9669, 0.8599], ["O", 0.7767, 0.2023, 0.5161], ["N", 0.033, 0.5627, 0.5304], ["N", 0.1418, 0.6934, 0.6676], ["O", 0.429, 0.1298, 0.8321], ["Si", 0.0189, 0.5795, 0.8065], ["N", 0.2586, 0.1092, 0.7717], ["O", 0.47, 0.3993, 0.8696], ["O", 0.4096, 0.9535, 0.7467], ["N", 0.1576, 0.734, 0.5759], ["O", 0.1178, 0.2972, 0.7657], ["O", 0.3371, 0.3217, 0.8029], ["O", 0.3652, 0.3534, 0.7201], ["Si", 0.4152, 0.4664, 0.5212], ["Si", 0.7186, 0.0246, 0.9032], ["Si", 0.2546, 0.3563, 0.6881], ["O", 0.7688, 0.8397, 0.5705], ["O", 0.2161, 0.804, 0.9072], ["N", 0.0191, 0.8787, 0.6248], ["O", 0.1215, 0.9562, 0.5463], ["Si", 0.6622, 0.3853, 0.6581], ["Si", 0.7351, 0.1379, 0.6157], ["O", 0.7984, 0.6503, 0.8858], ["Si", 0.3861, 0.8882, 0.52], ["N", 0.7872, 0.1132, 0.7153], ["N", 0.8492, 0.3402, 0.9715], ["Si", 0.0123, 0.6778, 0.5638], ["O", 0.1564, 0.1331, 0.9276], ["N", 0.3166, 0.4025, 0.6419], ["N", 0.4022, 0.631, 0.6085], ["N", 0.9639, 0.3379, 0.5371], ["O", 0.2433, 0.9483, 0.6107], ["O", 0.0501, 0.9394, 0.9309], ["Si", 0.6721, 0.5999, 0.5276], ["O", 0.2209, 0.1847, 0.8529], ["N", 0.4012, 0.5068, 0.942], ["O", 0.1725, 0.3565, 0.5794], ["N", 0.9027, 0.6299, 0.5983], ["O", 0.8897, 0.8432, 0.4612], ["Si", 0.4188, 0.5172, 0.6464], ["O", 0.3033, 0.1837, 0.5979], ["O", 0.5214, 0.6733, 0.7598], ["O", 0.9829, 0.0649, 0.871], ["O", 0.1967, 0.2257, 0.6943], ["Si", 0.535, 0.0202, 0.7463], ["Si", 0.4211, 0.38, 0.9167], ["Si", 0.6864, 0.9343, 0.5968], ["N", 0.1867, 0.6749, 0.9808], ["N", 0.7267, 0.5643, 0.7535], ["Si", 0.1132, 0.3164, 0.537], ["O", 0.4952, 0.8961, 0.4891], ["O", 0.5567, 0.1632, 0.737], ["N", 0.5778, 0.0767, 0.8885], ["Si", 0.3204, 0.8765, 0.7172], ["N", 0.8643, 0.9273, 0.7971], ["N", 0.4297, 0.8813, 0.8729], ["O", 0.77, 0.3385, 0.7757]]}, "definitions": "The barrier for holes is the channel's valence edge less the insulator's, and that for electrons is the insulator's conduction edge less the channel's. By our own rule, the glass's valence edge passes over one filled level for every 20 anions, which in oxides usually puts it 0.2 to 0.7 eV under the highest, and with nitrogen can put it further. Its conduction edge passes over up to as many empty levels that are spread over fewer than ten atoms.", "run_times": ["r²SCAN and HSE06 on the channel's crystal in our DFT code (8 atoms): 85 s on 16 vCPUs (Intel Xeon).", "melt, quench and vibrations of the glass with PET-MAD, 6 runs (125 atoms): 1,807 to 3,124 s each on 4 vCPUs (AMD EPYC).", "r²SCAN relaxation of the glass in our DFT code, 5 runs (125 atoms): 89 to 434 s each on 16 vCPUs (AMD EPYC).", "levels of the glass in our DFT code, once with HSE06 and twice with dielectric-dependent PBE0, 5 runs (125 atoms): 281 to 481 s each on 16 vCPUs (AMD EPYC, Intel Xeon).", "r²SCAN relaxation of the glass in our DFT code, with no result: 279 s on 16 vCPUs (AMD EPYC).", "melt and quench of the insulator on the channel with PET-MAD, 10 runs (259 atoms): 778 to 1,997 s each on 16 vCPUs (AMD EPYC, Intel Xeon).", "r²SCAN relaxation of the stack in our DFT code, 10 runs (259 atoms): 233 to 857 s each on 16 vCPUs (AMD EPYC, Intel Xeon)."]}